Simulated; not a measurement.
{"property": "binding energies and charge levels of a defect pair", "host": "silicon", "formula": "Si", "space_group": "Fd-3m", "defect": "Ge on a site of Si next to an interstitial Co", "symbol": "Ge_Si–Co_i", "method": "The defects' values and the gaps are calculated by DFT, and not measured. The main ones are the hybrid HSE06's, with r²SCAN's beside them where those were obtained. The program is the DFT code, a plane-wave PAW code, at 420 eV, with one mean-value k-point in each supercell. In every functional the cell is held at r²SCAN's lattice, and the host's sites and the distances between them are r²SCAN's. At each charge r²SCAN relaxed many starts in the small cell (sites, bonds made or broken, spins and random moves), and the best of those in the main cell. HSE06 then relaxed the best few at the charges that might be stable, with further starts where a carrier might settle on one atom. In the main cell the lowest states' energies add r²SCAN's change from that k-point to a 2×2×2 mesh. Charged cells have Kumagai and Oba's correction (Phys. Rev. B 89, 195205), by our own code, with the static permittivity. Band edges are the perfect crystal's in the same functional, a hybrid's from a coarse mesh plus r²SCAN's change to a fine one, and they aren't shifted to the measured gap. As a check of the size, r²SCAN's lowest structures were relaxed again in the large cell. There is no spin–orbit coupling, dispersion term or vibrational energy. Each run's spin is collinear and fixed. Open shells with no net spin were tried only on dangling bonds in a covalent crystal, or where some moments had turned over by themselves. Holes on separate anions were mostly tried only with parallel spins, so their net spin is undecided.", "known_error": "Against 60 measured levels of pairs, most of them in Si and none a deep one in an oxide, this method's HSE06 missed by 0.09 eV on average and by at most 0.42, so close levels or spins may be in the wrong order, and 14 of the 60 came out metastable or at or beyond a band's edge. Against 18 measured binding energies HSE06 missed by 0.21 eV on average and by at most 0.74, nearly always binding too strongly. Other functionals' values weren't checked against measurements. Levels in wide-gap oxides and nitrides are probably less sure, since they move with the share of exact exchange. The large cell moved about 95% of r²SCAN's levels and bindings by 0.09 eV or less, though it tends to move a layered host's further. Searching 61 defects again, with three times the random moves, found a lower state in HSE06 for 5 of them, by 0.2 to 0.5 eV, and at 7 of 183 stable charges.", "definitions": "The two parts are nearest neighbours of their kinds of site, and an interstitial lies beside its partner or on an atom beside it. A binding energy is the separate parts' energy less the pair's, so it's positive where they attract. At a fixed charge the parts share it in the cheapest way that their counted states allow, which may leave a hole (h⁺) or an electron (e⁻) to the crystal. At a given Fermi level each has its own stable charge, and electrons come and go at that level. A neutral defect is the lowest of its neutral state and its charged ones with their carriers given to the crystal, at the band's edge or self-trapped. Each charge has the lowest sites, shape and spin that were found for it, so a level may join states on unlike sites. Levels are thermodynamic. Stable charges, structures and unlabelled values are HSE06's. A level at or just beyond an edge is of a localised state, and may lie inside the real gap, above all where HSE06's is too narrow. Another functional's values are for the same charges, from its own valence band, and may lie outside its own gap. They're left out where no such state was obtained in it, or its lowest isn't counted. A state isn't counted if a carrier has over 30% of its weight spread on the far half of the atoms, so shallow, hydrogen-like levels are missing, and such a donor or acceptor shows as charged across the gap. Nor is one in which the host breaks down at an extreme charge, by joining its anions with more holes than the parts bring or by further atoms leaving their sites, though most that have a milder charge's shape do count, as do most pairs with v_O at +2. Such states weren't searched in full. A state's energy is its cell's less the perfect cell's, with its electrons exchanged at the valence band's top and no reservoir for its atoms. Its nearest atoms are in Å from its middle. An atom's moment is the spin in its share of the cell, which can be a neighbour's dangling bond's. A small v is a vacancy.", "notes_with_values_in_HSE06_unless_they_name_another_method": ["Some of these results are doubtful; see the notes after them."], "band_gap_eV": {"HSE06": 1.14, "r2SCAN": 0.77}, "binding_energies": {"at_fixed_charge": [{"reaction": "Ge_Si(0) + Co_i(+1) → Ge_Si–Co_i(+1)", "binding_eV": {"HSE06": -0.01, "r2SCAN": -0.02, "r2SCAN_in_the_large_cell": -0.02}}], "by_fermi_level_in_HSE06": [{"fermi_level": "the valence band's top", "reaction": "Ge_Si(0) + Co_i(+1) → Ge_Si–Co_i(+1)", "binding_eV": {"HSE06": -0.01}}, {"fermi_level": "mid-gap", "reaction": "Ge_Si(0) + Co_i(+1) → Ge_Si–Co_i(+1)", "binding_eV": {"HSE06": -0.01}}, {"fermi_level": "the conduction band's bottom", "reaction": "Ge_Si(0) + Co_i(0) → Ge_Si–Co_i(+1) + e⁻", "binding_eV": {"HSE06": -0.06}}], "between_neutral_defects_in_HSE06": {"binding_eV": {"HSE06": -0.05}, "with_their_carriers_in_the_crystal": []}}, "stable_charges_in_HSE06": [1], "charge_transition_levels": [], "levels_at_or_just_beyond_an_edge_in_HSE06": [{"transition": "(+1/0)", "above_valence_band_eV": {"HSE06": 1.14, "r2SCAN": 0.55, "r2SCAN_in_the_large_cell": 0.55}, "below_conduction_band_in_HSE06_eV": 0.01}], "parts_alone": {"Ge_Si": {"stable_charges_in_HSE06": [0], "charge_transition_levels": []}, "Co_i": {"stable_charges_in_HSE06": [1, 0], "charge_transition_levels": [{"transition": "(+1/0)", "above_valence_band_eV": {"HSE06": 1.09, "r2SCAN": 0.53, "r2SCAN_in_the_large_cell": 0.53}, "below_conduction_band_in_HSE06_eV": 0.05}]}}, "states": [{"method": "HSE06, with r²SCAN's change to the finer mesh in its energy", "charge": 1, "stable_for_fermi_levels_eV": [0.0, 1.14], "net_spin_μB": 2, "structure": "One Ge lies on a 4-fold site of Si, with 4 Si at 2.39 to 2.43 Å and 1 Co at 2.77 Å. One Co lies between the sites, with 9 Si at 2.42 to 2.75 Å and 1 Ge at 2.77 Å. Those two atoms are 2.77 Å apart. Its largest moments, in μB, are 1.81 on Co.", "energy_eV": {"HSE06": -8783.378}, "of_which_Kumagai_Oba_correction_eV": 0.174, "nearest_atoms": ["Ge -1.39 0.00 0.00", "Co 1.39 0.00 0.00", "Si -2.74 -1.39 -1.40", "Si -2.74 1.40 1.39", "Si 2.77 -1.40 -1.40", "Si 2.77 1.40 1.40", "Si -0.01 -1.41 1.42", "Si -0.01 1.42 -1.42", "Si 4.12 0.00 0.00", "Si 1.38 -2.74 0.00", "Si 1.38 0.00 2.74", "Si 1.38 0.00 -2.75", "Si 1.38 2.75 0.00"], "next_state_found": {"method": "HSE06, with r²SCAN's change to the finer mesh in its energy", "higher_by_eV": {"HSE06": 0.08}, "net_spin_μB": 2, "structure": "One Ge lies on a 4-fold site of Si, with 4 Si at 2.38 to 2.44 Å and 1 Co at 2.50 Å. One Co lies between the sites, with 9 Si at 2.41 to 2.79 Å and 1 Ge at 2.50 Å. Those two atoms are 2.50 Å apart. Its largest moments, in μB, are 1.82 on Co."}}, {"method": "HSE06, with r²SCAN's change to the finer mesh in its energy", "charge": 0, "stable_for_fermi_levels_eV": null, "net_spin_μB": 1, "structure": "One Ge lies on a 4-fold site of Si, with 4 Si at 2.39 to 2.42 Å and 1 Co at 2.78 Å. One Co lies between the sites, with 9 Si at 2.37 to 2.79 Å and 1 Ge at 2.78 Å. Those two atoms are 2.78 Å apart. Its largest moments, in μB, are 1.14 on Co.", "energy_eV": {"HSE06": -8782.241}, "of_which_Kumagai_Oba_correction_eV": 0}, {"method": "HSE06, with r²SCAN's change to the finer mesh in its energy", "charge": -1, "stable_for_fermi_levels_eV": null, "net_spin_μB": 0, "structure": "One Co lies between the sites, with 6 Si at 2.26 to 2.35 Å. One Ge lies on a 4-fold site of Si, with 4 Si at 2.40 to 2.41 Å and 1 Co at 3.09 Å. Those two atoms are 3.09 Å apart.", "energy_eV": {"HSE06": -8780.764}, "of_which_Kumagai_Oba_correction_eV": 0.031}], "search": {"charges_tried": [-3, -2, -1, 0, 1, 2, 3], "r2SCAN_relaxations_in_the_small_cell": 362, "r2SCAN_relaxations_in_the_main_cell": 29, "HSE06_relaxations": 8}, "host_crystal": {"lattice": "relaxed in r²SCAN", "primitive_cell_Å": ["0.0000 2.7221 -2.7221", "-2.7221 -2.7221 0.0000", "0.0000 2.7221 2.7221"], "atoms_Å": ["Si -2.0415 0.6805 -2.0416", "Si -0.6805 2.0416 2.0416"], "static_permittivity_in_r2SCAN_xx_yy_zz": [11.7, 11.7, 11.7], "supercells": {"small": {"atoms": 64, "nearest_image_Å": 10.9}, "main": {"atoms": 216, "nearest_image_Å": 16.3, "matrix": [[-3, -6, -3], [-3, 0, 3], [-3, 0, -3]], "k_point": [0.23, -0.23, -0.25]}, "large": {"atoms": 512, "nearest_image_Å": 21.8}}}, "notes_on_the_results": {"notes_with_values_in_HSE06_unless_they_name_another_method": ["Ge_Si–Co_i(0) has another spin within 0.1 eV, so its spin is undecided.", "Co_i(0) has another spin within 0.1 eV, so its spin is undecided."]}, "run_times": ["search of many r²SCAN relaxations, four at a time, in the small cell, 10 runs (64 to 65 atoms): 567 to 1,833 s each on 16 vCPUs (AMD EPYC).", "r²SCAN relaxation, in the main cell, 30 runs: 70 to 588 s each on 8 vCPUs (AMD EPYC, Intel Xeon).", "HSE06 band edges, in the primitive cell (2 atoms): 7 s on 32 vCPUs (AMD EPYC).", "r²SCAN band edges, in the primitive cell, 2 runs (2 atoms): 6 to 14 s each on 32 vCPUs (AMD EPYC).", "HSE06 relaxation, in the main cell, 9 runs: 7 to 42 s each on one H100.", "r²SCAN single point, in the main cell on 2×2×2 k-points, 15 runs: 87 to 315 s each on 16 vCPUs (AMD EPYC).", "r²SCAN single point, in the main cell, 6 runs: 68 to 206 s each on 8 vCPUs (AMD EPYC).", "r²SCAN relaxation, in the large cell: 113 s on 32 vCPUs (AMD EPYC).", "r²SCAN relaxation, in the large cell, 2 runs: 15 s each on one H100."]}